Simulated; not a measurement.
{"formula": "CaNiAl3", "space_group": "P2_1/m", "property": "electric field gradients and quadrupole couplings", "method": {"name": "r²SCAN", "program": "our DFT code", "known_error": "In our tests on 74 crystals, 83 quadrupole couplings of various elements lay typically 10% from the measured ones, and within 25% four times in five, though small ones can be far off."}, "notes": ["The gradients are for atoms at rest. Vzz is the tensor's principal value of largest size. A coupling is the size of eQVzz/h, for the isotope's tabulated quadrupole moment Q (Stone, IAEA, INDC(NDS)-0833, 2021). A site's number counts its element's sites in the structure's order.", "The gradient at Ni is less sure than the known error says. In our repeats of gradients over 0.3 × 10²¹ V/m² that passed our other checks, our DFT code's and VASP's sizes differed by over a quarter at 17 of 48 sites of Ni and 12 of 44 of Ir, against 4% of all others."], "caution": "Some of these results are doubtful; see the notes after them.", "values": {"sites": {"Ca": {"Vzz_1e21_V_per_m2": 2.54, "asymmetry": 0.03, "isotope": "43Ca", "quadrupole_coupling_size_MHz": 2.5, "highest_NQR_line_MHz": 0.536}, "Ni": {"Vzz_1e21_V_per_m2": 1.81, "asymmetry": 0.9, "isotope": "61Ni", "quadrupole_coupling_size_MHz": 7.09, "highest_NQR_line_MHz": 3.99}, "Al1": {"Vzz_1e21_V_per_m2": -2.88, "asymmetry": 0.09, "Vzz_axis": "towards a neighbouring Ni", "isotope": "27Al", "quadrupole_coupling_size_MHz": 10.2, "highest_NQR_line_MHz": 3.06}, "Al2": {"Vzz_1e21_V_per_m2": -2.01, "asymmetry": 0.9, "Vzz_axis": "along c (towards a neighbouring Al)", "isotope": "27Al", "quadrupole_coupling_size_MHz": 7.12, "highest_NQR_line_MHz": 1.91}, "Al3": {"Vzz_1e21_V_per_m2": 2.26, "asymmetry": 0.5, "Vzz_axis": "at 59° to its shortest bond (to Ni)", "isotope": "27Al", "quadrupole_coupling_size_MHz": 8.02, "highest_NQR_line_MHz": 2.31}}}, "structure": {"cell": {"a": 6.721, "b": 4.026, "c": 6.918, "beta": 106.73}, "sites": [["Ca", "2e", 0.1916, 0.25, 0.1734], ["Ni", "2e", 0.4603, 0.25, 0.7361], ["Al", "2e", 0.0955, 0.25, 0.6406], ["Al", "2e", 0.6416, 0.25, 0.0967], ["Al", "2e", 0.6456, 0.25, 0.4786]], "relaxed_in": "r²SCAN", "starting_structure": "a calculated one from the Alexandria database"}, "ground_state": {"method": "r²SCAN", "program": "our DFT code", "energy_above_hull_meV_per_atom": 38, "magnetic_order": "none"}, "notes_on_the_results": {"notes": ["By Löwdin's projections, Al1's p orbital along the axis of Vzz holds 0.83 electrons, and the two across it 0.72 each on average; Al2's p orbital along the axis of Vzz holds 0.86 electrons, and the two across it 0.76 each on average; Al3's p orbital along the axis of Vzz holds 0.70 electrons, and the two across it 0.80 each on average. These counts move charge from anions to cations, so they compare only between sites with like neighbours, and to about 0.03 electron. In our tests an imbalance of under 0.2 electron followed the gradient poorly.", "At Ca and Ni, a coarser mesh of k-points may change the gradient by up to a quarter, or by 0.04 × 10²¹ V/m² where it is small.", "Where the asymmetry is near 1, Vzz's sign and axis say little.", "The remaining notes are on the crystal's structure and ground state.", "Another structure of this formula, one from Alexandria in space group Pnma, lies 22 meV per atom below the crystal."]}, "run_times": {"this_property": ["Our DFT code, r²SCAN single point with electric field gradients, 2 runs (10 atoms): 23 s (1,024 k-points) and 24 s (2,200 k-points) on 16 vCPUs (Intel Xeon).", "Our DFT code, r²SCAN single point (10 atoms, 490 k-points): 8 s on 16 vCPUs (Intel Xeon).", "Together these used 15 vCPU-minutes."]}}